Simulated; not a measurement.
{"material": "amorphous Ti₄₆Ge₃₃Ta₂₁ oxide", "nominal_atomic_percent": {"Ge": 10.63, "O": 67.79, "Ta": 6.76, "Ti": 14.81}, "how_its_cells_were_made": "The learned potential PET-MAD-S 1.6 cooled 6 melts of about 100 atoms (starting temperature 3100 to 4200 K) at 67 to 92 K/ps, with its pressure corrected to DFT's, to 45% of their starting temperature, and then to 300 K in a few ps. VASP, in r²SCAN+rVV10 without spin, then relaxed each glass's atoms and volume at 0 K. Springs kept the hot anions from pairing. So fast a quench leaves more disorder than a real glass has, and the composition may really crystallise or unmix.", "cell": "Number 6 of 6. One cell's values scatter about the glass's.", "atoms_in_the_cell": {"Ge": 11, "O": 67, "Ta": 6, "Ti": 15}, "structure": {"method": "A learned potential's quench, last relaxed in r²SCAN+rVV10 by our DFT code.", "cubic_cell_side_angstrom": 11.046, "positions_angstrom": {"Ge": [[4.91, 7.51, 2.17], [10.11, 11.02, 0.83], [7.35, 3.27, 10.01], [6.38, 10.59, 8.27], [2.54, 2.77, 1.59], [1.77, 10.78, 2.66], [10.42, 2.71, 10.23], [7.33, 9.68, 5.39], [5.37, 1.6, 0.86], [7.14, 3.66, 4.63], [10.54, 8.41, 7.38]], "O": [[10.06, 5.86, 1.71], [9.39, 9.5, 0.33], [0.72, 3.44, 9.33], [2.52, 0.08, 8.85], [9.99, 9.8, 8.64], [2.14, 1.63, 0.2], [4.66, 0.46, 10.79], [6.84, 2.4, 0.35], [10.12, 9.29, 5.84], [1.5, 9.58, 4.05], [7.95, 5.21, 4.66], [7.43, 10.52, 9.66], [2.39, 6.09, 7.7], [8.06, 2.5, 3.75], [10.62, 0.91, 10.43], [1.55, 4.2, 1.38], [1.07, 9.9, 10.41], [8.87, 2.71, 9.37], [8.01, 10.63, 4.13], [6.88, 7.98, 9.57], [0.21, 1.3, 7.91], [3.34, 10.77, 6.35], [1.7, 1.58, 2.74], [8.78, 0.83, 1.54], [4.71, 4.64, 7.14], [4.93, 8.29, 0.62], [5.96, 0.86, 2.34], [4.34, 2.2, 5.41], [2.76, 10.22, 1.35], [0.12, 4.32, 3.96], [5.59, 1.01, 7.83], [0.7, 4.41, 6.88], [3.16, 2.67, 7.83], [6.71, 3.04, 6.2], [0.38, 7.47, 8.8], [9.04, 7.29, 10.65], [1.53, 2.09, 5.63], [5.0, 7.02, 7.85], [5.71, 4.07, 3.68], [0.08, 10.63, 2.17], [3.26, 8.24, 6.16], [2.77, 5.35, 5.15], [7.64, 7.98, 5.34], [7.41, 5.73, 7.69], [8.96, 7.78, 8.08], [9.77, 8.26, 3.06], [10.06, 5.27, 8.91], [3.99, 8.5, 3.27], [3.3, 0.15, 3.8], [7.35, 5.04, 10.11], [1.13, 9.49, 7.54], [5.11, 6.3, 4.98], [0.97, 6.83, 3.88], [7.54, 10.26, 7.01], [4.07, 5.97, 2.29], [0.62, 7.86, 0.9], [3.07, 3.44, 3.39], [4.96, 9.55, 8.46], [3.09, 8.43, 9.55], [1.67, 6.04, 10.27], [4.25, 2.9, 1.19], [4.91, 6.06, 10.11], [5.57, 9.79, 5.11], [0.02, 7.1, 6.07], [6.54, 7.27, 2.75], [5.96, 3.34, 8.88], [10.16, 3.21, 0.83]], "Ta": [[3.77, 9.56, 4.81], [5.01, 7.92, 9.8], [1.34, 2.71, 7.43], [11.04, 8.38, 4.4], [5.85, 5.35, 8.55], [5.03, 2.63, 7.1]], "Ti": [[4.15, 4.96, 3.77], [0.5, 10.78, 8.87], [1.42, 7.91, 10.28], [2.84, 1.91, 4.43], [9.96, 7.63, 1.25], [2.83, 0.07, 10.79], [8.55, 9.02, 9.69], [6.84, 6.64, 4.46], [7.69, 0.92, 2.94], [3.02, 9.74, 7.74], [10.94, 4.37, 2.08], [0.89, 5.55, 8.76], [3.71, 6.39, 6.59], [8.63, 6.22, 9.11], [0.87, 5.47, 5.13]]}}, "density": {"method": "The volume that VASP's r²SCAN+rVV10 gave after the learned potential's quench.", "known_error": "It was 4% from the measured density (root mean square) in 45 oxide glasses and dense films.", "g_per_cm3": 4.53}, "thermal_conductivity": {"method": "Calculated by the harmonic theory of Allen and Feldman, in r²SCAN+rVV10 without spin, by our plane-wave PAW DFT code. That relaxed the cell's atoms again at its volume, to 0.003 eV/Å, and found its force constants by perturbation theory, at 500 eV and Γ. They were interpolated to 4×4×4 wavevectors, with the long-ranged forces of the Born charges. A mode's diffusivity sums its couplings to the others by the heat flux, and we gave that sum's delta function a Gaussian's standard deviation of 1.2 meV, which is four spacings of the lower half of the modes. The modes have Bose–Einstein statistics, and the structure is frozen at every temperature. Anharmonicity, the long free paths of sound waves, any electrons' heat and a film's interfaces are left out.", "known_error": "It usually reads low, and it failed its check on films. For about 55 bulk oxide glasses at room temperature, it gave a median 0.8 of the measured value, and 0.65 to 1.1 for eight in ten. About a quarter of those were measured as diffusivities, which we multiplied by our own heat capacities. For 19 oxide and nitride films the median was 0.8 too, but that range was 0.5 to 1.6, and it predicted the changes between one laboratory's films no better than assuming none. In–Zn and In–Ga–Zn oxides read 0.45 to 0.75, and no oxide of Hf or Zr could be checked. Other temperatures are nearly unchecked, and the cold values can be much lower still, as Si₃N₄'s was at 100 K.", "at_300_k_w_per_m_k": 0.69, "along_x_y_and_z_at_300_k_w_per_m_k": [0.672, 0.746, 0.651], "by_temperature_w_per_m_k": {"100 K": 0.342, "150 K": 0.471, "200 K": 0.565, "250 K": 0.636, "300 K": 0.69, "400 K": 0.761, "500 K": 0.803, "600 K": 0.83}}, "dielectric_response": {"method": "Perturbation theory in r²SCAN+rVV10 by our DFT code, on a shifted 2×2×2 mesh, with the ions' part from the harmonic modes at Γ. One soft mode can dominate that part in a cell.", "known_error": "These weren't themselves checked against measurements. In 356 oxide cells both constants were a median 2% above those of a method in VASP, whose static constant erred by about 25% against measured oxides. That one was 1.6 to 1.8 times too high for five of nine films with much La or Zr, and only 0.4 to 0.6 of the four highest measured constants, those of Nb₂O₅, SrTa₂O₆, LaLuO₃ and a bismuth borate.", "electronic_dielectric_constant": 3.86, "static_dielectric_constant": 12.5, "mean_born_charges_e": {"Ge": 3.98, "O": -2.18, "Ta": 5.6, "Ti": 4.58}}, "run_times": ["r²SCAN+rVV10 relaxation, perturbation theory with a field and Allen–Feldman sums in our DFT code (99 atoms): 696 s on 16 vCPUs (AMD EPYC)."]}